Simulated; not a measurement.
{"formula": "RbScSnI6", "space_group": "P312", "property": "effective masses", "method": {"name": "r²SCAN+rVV10 without spin–orbit coupling or phonons, as the bare bands' conductivity masses, averaged over each edge's carriers at 300 K", "program": "The DFT code and BoltzTraP2 26.3.1"}, "notes": ["A carrier's mass is the harmonic mean over directions.", "The distance to the next band is the least at one k-point, among the states within 0.1 eV of the edge.", "A density-of-states mass gives the effective density of states at 300 K, and can lie under the conductivity mass where a band isn't parabolic.", "Spin–orbit coupling on its heavy atoms can change the masses markedly.", "Coordinates of k are in the reciprocal axes of the conventional cell.", "The remaining notes are on the crystal's structure and ground state.", "The gap of a halide in r²SCAN+rVV10 is typically 25 to 35% too narrow, by our tests.", "With spin–orbit coupling a gap in r²SCAN+rVV10 is usually too narrow, so it needn't be nearer the real one than the gap without."], "caution": "Some of these results are doubtful; see the notes after them.", "structure": {"cell": {"a": 7.866, "c": 7.511}, "sites": [["Rb", "1a", 0, 0, 0], ["Sc", "1d", "1/3", "2/3", 0.5], ["Sn", "1f", "2/3", "1/3", 0.5], ["I", "6l", 0.0246, 0.3833, 0.2721]], "relaxed_in": "r²SCAN+rVV10", "starting_structure": "a calculated one from the Alexandria database"}, "values": {"electron_mass_mₑ": 18, "electron_masses_by_direction_mₑ": {"in the ab plane": 20, "along c": 15}, "electron_density_of_states_mass_mₑ": 15, "effective_density_of_conduction_states_at_300_K_per_cm3": 1.5e+21, "conduction_bottom_at": "near k = (0.34, 0.3, 0.08)", "distance_to_the_next_conduction_band_eV": 0.0, "hole_mass_mₑ": 4.7, "hole_masses_by_direction_mₑ": {"in the ab plane": 4.8, "along c": 4.6}, "hole_density_of_states_mass_mₑ": 6.3, "effective_density_of_valence_states_at_300_K_per_cm3": 3.9e+20, "valence_top_at": "near k = (0.62, −0.31, 0.28)", "distance_to_the_next_valence_band_eV": 0.66}, "ground_state": {"method": "r²SCAN+rVV10", "program": "dft", "energy_above_hull_meV_per_atom": 42, "magnetic_order": "none"}, "notes_on_the_results": {"on_the_method": {"known_error": "We have no test on bands as narrow as its electrons' and holes', whose masses depend strongly on the functional, and whose real carriers often hop as small polarons."}}, "run_times": {"this_property": ["r²SCAN+rVV10 single point with band energies, 2 runs (9 atoms, 3×3×3 k-mesh): 16 s (bands at 2 k-points) and 35 s (bands at 24 k-points) on 4 vCPUs (Intel Xeon).", "r²SCAN+rVV10 single point with band energies, 4 runs (9 atoms, 3×3×3 k-mesh): from 21 s (bands at 111 k-points) to 49 s (bands at 320 k-points) on 16 vCPUs (Intel Xeon), summing to 2.5 min.", "BoltzTraP2, band interpolation and Boltzmann transport (9 atoms, 4 bands, 247 irreducible k-points): 4 s on 4 vCPUs (AMD EPYC).", "Together these used 44 vCPU-minutes."]}}